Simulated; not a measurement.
{"formula": "Cs2EuI4", "space_group": "I4/mmm", "property": "relaxed structure and formation energy", "method": {"name": "r²SCAN+rVV10", "program": "our DFT code"}, "notes": ["A learned potential took the relaxation's first steps, and DFT finished it. No distortion of lower symmetry was looked for, except any that an order of spins or orbitals brings, so the crystal may be unstable against one.", "The values with spin–orbit coupling rest on a further run, with no atom moved and the spins started along c. All the others leave it out. In our tests on six compounds, our DFT code and VASP differed by 0.01 eV per atom on average in the coupling's effect on the formation energy.", "The hull is built from a list of measured and predicted phases of these elements, in the same method. Most of those were relaxed by a learned potential and then loosely by DFT, which in a few left the potential's cell as it was.", "A label such as I1 counts that element's sites, in the structure's order.", "The formation energy is relative to bcc Cs, distorted bcc Eu (antiferromagnetic in r²SCAN+rVV10) and solid I₂.", "Our list of phases has no other structure of this formula, so none was compared.", "r²SCAN can make the volume of a compound of divalent Eu 5% too small.", "With spin–orbit coupling a gap in r²SCAN+rVV10 is usually too narrow, so it needn't be nearer the real one than the gap without.", "r²SCAN+rVV10 can choose the wrong magnetic order, or give one to a crystal that really has none."], "caution": "Some of these results are doubtful; see the notes after them.", "structure": {"cell": {"a": 6.237, "c": 19.141}, "sites": [["Cs", "4e", 0, 0, 0.3626], ["Eu", "2a", 0, 0, 0], ["I", "4c", 0, 0.5, 0], ["I", "4e", 0, 0, 0.1671]], "relaxed_in": "r²SCAN+rVV10", "before_relaxation": {"source": "a calculated one, made by putting other elements into a structure from the Materials Project or the Crystallography Open Database and relaxing it with the learned potential PET-OMat", "space_group": "I4/mmm", "cell": {"a": 6.376, "c": 19.543}, "sites": [["Cs", "4e", 0, 0, 0.3605], ["Eu", "2a", 0, 0, 0], ["I", "4c", 0, 0.5, 0], ["I", "4e", 0, 0, 0.1651]]}}, "values": {"formation_energy_eV_per_atom": -1.793, "energy_above_hull_meV_per_atom": 47, "cohesive_energy_eV_per_atom": 3.19, "band_gap_eV": 0.99, "gap_is_direct": true, "least_direct_gap_eV": 0.99, "density_g_per_cm3": 4.13, "volume_Å3_per_atom": 53.18, "magnetic_order": "ferromagnetic", "kind_of_order_is_decided_in_this_method": false, "net_moment_μB_per_formula_unit": 7.0, "formation_energy_with_spin_orbit_eV_per_atom": -1.776, "band_gap_with_spin_orbit_eV": 0.69, "dimensions_of_bonding": 3, "is_polar": false, "nearest_neighbours_Å": {"Eu–I": 3.12, "Cs–I": 3.74}, "neighbours": {"Cs": "9 I (1 at 3.74, 4 at 4.08 and 4 at 4.45 Å)", "Eu": "6 I (4 at 3.12 and 2 at 3.20 Å) [EuI₆ octahedron]", "I1": "2 Eu at 3.12 Å (180° apart) and 4 Cs at 4.08 Å", "I2": "1 Eu at 3.20 Å and 5 Cs (1 at 3.74 and 4 at 4.45 Å)"}, "lowest_mixture_of_other_formulas": [{"formula": "CsEuI3", "space_group": "Cmcm", "share_of_atoms": 0.714, "formation_energy_eV_per_atom": -1.855, "structure_is_by_analogy": true}, {"formula": "CsI", "space_group": "Pm-3m", "share_of_atoms": 0.286, "formation_energy_eV_per_atom": -1.802, "structure_is_from": "the Materials Project"}], "energy_above_that_mixture_meV_per_atom": 47}, "notes_on_the_results": {"notes": ["Another state ties with parallel spins, which are shown by convention.", "The lowest orders that were compared lie within 1 meV per magnetic atom of each other, so in this method the crystal would order only below about 10 K, if at all, unless other pairs of spins couple more strongly.", "Through its 6 I, Eu shares corners with 4 Eu (Eu–I–Eu 180°). That count leaves out Cs.", "The relaxed crystal is itself among the listed phases, one from Alexandria.", "The magnetic order is undecided, since the lowest states are too close to rank with confidence.", "The gap depends on the order: in r²SCAN+rVV10 and on the same k-points, another state, with opposed spins and no net moment, has a gap that is 0.25 eV wider.", "The band gap is direct, at Γ. Both edges of the gap belong to the majority spin. r²SCAN puts europium's filled 4f states too high, so the real gap may be much wider than r²SCAN's."], "on_the_method": {"known_error": "On compounds with a large volume per atom in our tests, it missed measured formation enthalpies by 0.06 eV per atom and volumes by 1.7% on average. Its competing phases and elements may have used any of our builds. Put on one zero, their energies agreed within 0.13 meV per atom in nine of ten, but about one magnetic run in fifty ended in another state."}}, "run_times": {"relaxation_and_ground_state": ["Our DFT code, r²SCAN+rVV10 single point, 6 runs (spin-polarised): from 12 s (7 atoms, 32 k-points) to 45 s (14 atoms, 32 k-points, light settings) on 4 vCPUs (Intel Xeon), summing to 2.0 min.", "Our DFT code, r²SCAN+rVV10 single point, 2 runs (14 atoms, spin-polarised, light settings): 11 s (32 k-points) and 18 s (36 k-points) on 16 vCPUs (Intel Xeon).", "Our DFT code, r²SCAN+rVV10 relaxation (7 atoms, 32 k-points, spin-polarised, 6 steps): 28 s on 4 vCPUs (Intel Xeon).", "Our DFT code, r²SCAN+rVV10 relaxation, 4 runs (spin-polarised, 2 steps): from 12 s (7 atoms, 128 k-points) to 22 s (14 atoms, 64 k-points) on 16 vCPUs (Intel Xeon), summing to 63 s.", "Our DFT code, r²SCAN+rVV10 single point with band energies (7 atoms, 128 k-points, bands at 38 k-points, spin-polarised): 22 s on 16 vCPUs (Intel Xeon).", "Our DFT code, r²SCAN+rVV10 single point with band energies, 2 runs (7 atoms, spin-polarised): 15 s (128 k-points, bands at 3 k-points) and 15 s (32 k-points, bands at 10 k-points) on 4 vCPUs (Intel Xeon).", "Our DFT code, r²SCAN+rVV10+SOC single point with band energies, 2 runs (7 atoms, 32 k-points): 22 s (bands at 10 k-points) and 30 s (with a search for the band edges over many further k-points) on 16 vCPUs (Intel Xeon).", "Together these used 56 vCPU-minutes."]}}